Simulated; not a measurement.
{"formula": "BaSm2CuO5", "space_group": "Pnma", "property": "the electronic and static permittivities, Born charges and optical vibrations at Γ", "method": {"name": "the dielectric response, starting from the crystal as relaxed in revPBE+D3", "program": "our DFT code", "run_in": "revPBE+D3", "as_run": ["Our DFT code calculated the response to a field and the vibrations at Γ by perturbation theory in revPBE+D3, for the relaxed crystal, in its magnetic order and averaged over that order's domains."], "by_quantity": ["birefringence: revPBE+D3, of the electrons alone, at long wavelengths; in size", "refractive index: revPBE+D3, of the electrons alone, at long wavelengths"], "in_general": "Perturbation theory gives the electronic permittivity and, except in most magnets, the Born charges. Where it can't take the ground state's functional, another stands in. Harmonic vibrations give the ions' part. Against measurements, r²SCAN's electronic permittivity was typically 5% off (HSE06's 2%), at worst 31% high or 66% low, and the top frequency 3%. Across 120 crystals, r²SCAN's static permittivity was typically 4% off below 20, and 21% above. Our DFT code gives the electrons' response and force constants. A repeat uses VASP. Our own scripts take slopes where runs give only forces or Berry phases, impose symmetry and sum rules, find the modes, and apply Gonze and Lee's formulas.", "caveats": ["In our tests r²SCAN's ε∞ was 7% above measurement in GaAs, but 29% in Cu₂O, whose band edge has d states.", "Our PAW files hold the 4f electrons of Sm in the core, as those of a trivalent ion, so its 4f moments and levels are left out unless a method treats that shell by name."]}, "notes": ["Our DFT code calculated the response to a field and the vibrations at Γ by perturbation theory in revPBE+D3, for the relaxed crystal, in its magnetic order and averaged over that order's domains."], "caution": "Some of these results are doubtful; see the notes after them.", "values": {"electronic_permittivity": 6.57, "static_permittivity": 22.6, "refractive_index": 2.563, "birefringence": 0.516, "lowest_optical_vibration_at_Γ_in_cm⁻¹": 56, "highest_vibration_at_Γ_without_the_longitudinal_shift_in_cm⁻¹": 577, "highest_vibration_at_Γ_with_the_longitudinal_shift_in_cm⁻¹": 579}, "structure": {"cell": {"a": 12.372, "b": 5.763, "c": 7.302}, "sites": [["Ba", "4c", 0.0929, 0.25, 0.0694], ["Sm", "4c", 0.2118, 0.25, 0.6126], ["Sm", "4c", 0.4257, 0.25, 0.8954], ["Cu", "4c", 0.3386, 0.25, 0.2816], ["O", "4c", 0.4029, 0.25, 0.5752], ["O", "8d", 0.0666, 0.51, 0.668], ["O", "8d", 0.2266, 0.007, 0.3501]], "relaxed_in": "revPBE+D3", "starting_structure": "a measured one from the Crystallography Open Database"}, "notes_on_the_results": {"notes": ["Electronic permittivity ε∞, with the ions held: 7.48 along a, 7.31 along b and 4.92 along c, with a mean of 6.57. Well below the gap and above the vibrations, the mean gives a refractive index of 2.563, and the birefringence is 0.516. In revPBE+D3, whose gaps are usually too narrow, the least direct gap is only 0.90 eV, so the index and the figures that follow from it may be too large. In our tests r²SCAN's ε∞ was 7% above measurement in GaAs, but 29% in Cu₂O, whose band edge has d states.", "Born charges in e, as means over directions, with their range over an element's sites: Ba +2.84, Sm +3.81 to +4.26, Cu +1.54, O −2.68 to −2.42.", "Static permittivity, with the ions free and the cell held: 21.5 along a, 24.7 along b and 21.6 along c, with a mean of 22.6. Of the 16.0 that the ions add to the mean, 1.65 comes from the vibration at 190 cm⁻¹ (kinetic energy 56% O, 23% Sm and 21% Cu), 1.60 from that at 83 cm⁻¹ (79% Ba and 12% Sm) and 1.37 from that at 251 cm⁻¹ (45% O, 30% Sm and 24% Cu). The lowest vibration that adds 0.1 or more is at 67 cm⁻¹ (85% Ba and 14% Sm), and adds 0.13. The polar vibrations' mean frequency, weighted by what each adds and taken over inverse squares, is 129 cm⁻¹.", "Optical vibrations at Γ, without the longitudinal shift, run from 56 to 577 cm⁻¹, and number 105. The lowest one's kinetic energy is 69% Ba and 24% Sm, and the highest one's 100% O. With the field that a long polar wave brings, the highest frequency in any direction is 579 cm⁻¹."], "on_the_method": {"caveats": ["In revPBE+D3, whose gaps are usually too narrow, the least direct gap is only 0.90 eV, so the index and the figures that follow from it may be too large."]}}, "run_times": {"this_calculation": ["Our DFT code, revPBE+D3 DFPT Γ-point phonons, permittivity and Born charges with their ground state (72 atoms, 32 k-points, 144-point k-mesh for the field's response in a reduced basis, spin-polarised): 10 h on 32 vCPUs (AMD EPYC)."]}}